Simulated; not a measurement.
{"formula": "K3Ca2PaTe6", "space_group": "C2/m", "property": "effective masses", "method": {"name": "r²SCAN+rVV10 without spin–orbit coupling or phonons, as the bare bands' conductivity masses, averaged over each edge's carriers at 300 K", "program": "The DFT code and BoltzTraP2 26.3.1"}, "notes": ["A carrier's mass is the harmonic mean over directions.", "The distance to the next band is the least at one k-point, among the states within 0.1 eV of the edge.", "A density-of-states mass gives the effective density of states at 300 K, and can lie under the conductivity mass where a band isn't parabolic.", "Spin–orbit coupling splits a degenerate valence top, and can make the holes' density-of-states mass lighter.", "Values are capped at 50 mₑ. A heavier mass is only rough, and the interpolation's noise can make it far too light.", "In reality an actinide's 5f bands are much changed by spin–orbit coupling and by correlation, which are left out, so the figures for any edge that is made of them are only a rough guide.", "Coordinates of k are in the reciprocal axes of the conventional cell.", "The remaining notes are on the crystal's structure and ground state.", "Few compounds of Pa have been made, so a missing competing phase is likelier than usual.", "The gap in r²SCAN+rVV10 is typically 20 to 30% too narrow, by our tests.", "With spin–orbit coupling a gap in r²SCAN+rVV10 is usually too narrow, so it needn't be nearer the real one than the gap without."], "caution": "Some of these results are doubtful; see the notes after them.", "values": {"electron_mass_mₑ": "over 50", "electron_masses_by_direction_mₑ": {"at 3° from a": "over 50", "along b": "over 50", "at 3° from the normal to the ab plane": "over 50"}, "electron_density_of_states_mass_mₑ": 24, "effective_density_of_conduction_states_at_300_K_per_cm3": 2.9e+21, "conduction_bottom_at": "zone-boundary point k = (0, 1, 0.5)", "distance_to_the_next_conduction_band_eV": 0.12, "hole_mass_mₑ": 2.0, "hole_masses_by_direction_mₑ": {"at 3° from a": 1.6, "along b": 1.6, "at 3° from the normal to the ab plane": 4.5}, "hole_density_of_states_mass_mₑ": 3.3, "effective_density_of_valence_states_at_300_K_per_cm3": 1.5e+20, "valence_top_at": "Γ", "distance_to_the_next_valence_band_eV": 0.0}, "structure": {"cell": {"a": 7.849, "b": 13.587, "c": 8.475, "beta": 107.96}, "sites": [["K", "2a", 0, 0, 0], ["K", "4g", 0, 0.3279, 0], ["Ca", "4h", 0, 0.1659, 0.5], ["Pa", "2d", 0, 0.5, 0.5], ["Te", "4i", 0.2549, 0, 0.7139], ["Te", "8j", 0.2295, 0.3411, 0.7122]], "relaxed_in": "r²SCAN+rVV10", "starting_structure": "a calculated one from the Alexandria database"}, "ground_state": {"method": "r²SCAN+rVV10", "program": "dft", "energy_above_hull_meV_per_atom": 0, "magnetic_order": "none"}, "notes_on_the_results": {"notes": ["Electrons, whose edge lies at the zone-boundary point k = (0, 1, 0.5): 160 mₑ at 3° from a, 170 along b and 660 at 3° from the normal to the ab plane, with a harmonic mean of 220. Their density-of-states mass, with all bands and valleys, is 23.6 mₑ. At the edge's own wavevector, the next band lies 0.23 eV higher. Among the states within 0.1 eV of the edge, that vertical distance falls to about 0.12 eV.", "Two bands meet at the valence top, to within 5 meV."], "on_the_method": {"known_error": "We have no test on bands as narrow as its electrons', whose masses depend strongly on the functional, and whose real carriers often hop as small polarons."}}, "run_times": {"this_property": ["r²SCAN+rVV10 single point with band energies, 6 runs (12 atoms, 3×3×3 k-mesh): from 11 s (bands at 46 k-points) to 59 s (bands at 320 k-points) on 16 vCPUs (Intel Xeon), summing to 3.2 min.", "BoltzTraP2, band interpolation and Boltzmann transport (12 atoms, 13 bands, 625 irreducible k-points): 34 s on 4 vCPUs (Intel Xeon).", "Together these used 53 vCPU-minutes."]}}